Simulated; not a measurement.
{"formula": "Sc5Sn2Si2", "space_group": "Cmce", "property": "electric field gradients and quadrupole couplings", "method": {"name": "r²SCAN", "program": "dft", "known_error": "In our tests on 74 crystals, 83 quadrupole couplings of various elements lay typically 10% from the measured ones, and within 25% four times in five, though small ones can be far off."}, "notes": ["The gradients are for atoms at rest. Vzz is the tensor's principal value of largest size. A coupling is the size of eQVzz/h, for the isotope's tabulated quadrupole moment Q (Stone, IAEA, INDC(NDS)-0833, 2021). A site's number counts its element's sites in the structure's order.", "Spin–orbit coupling is left out, which can move the gradients at and beside Sn. In our tests it moved some heavy elements' by next to nothing, and Bi's in Bi₂Se₃ by over half."], "caution": "Some of these results are doubtful; see the notes after them.", "values": {"sites": {"Sc1": {"Vzz_1e21_V_per_m2": 1.59, "asymmetry": 0.37, "Vzz_axis": "along a (towards a neighbouring Sn)", "isotope": "45Sc", "quadrupole_coupling_size_MHz": 8.43, "highest_NQR_line_MHz": 1.78}, "Sc2": {"Vzz_1e21_V_per_m2": 1.79, "asymmetry": 0.86, "Vzz_axis": "at 87° to its shortest bond (to Si)", "isotope": "45Sc", "quadrupole_coupling_size_MHz": 9.53, "highest_NQR_line_MHz": 1.88}, "Sn": {"Vzz_1e21_V_per_m2": 15.4, "asymmetry": 0.38}, "Si": {"Vzz_1e21_V_per_m2": 2.62, "asymmetry": 0.31}}}, "structure": {"cell": {"a": 14.335, "b": 7.375, "c": 7.302}, "sites": [["Sc", "4a", 0, 0, 0], ["Sc", "16g", 0.1249, 0.1715, 0.3281], ["Sn", "8d", 0.2132, 0, 0], ["Si", "8f", 0, 0.1267, 0.6267]], "relaxed_in": "r²SCAN", "starting_structure": "a calculated one from the Alexandria database"}, "ground_state": {"method": "r²SCAN", "program": "dft", "energy_above_hull_meV_per_atom": 21, "magnetic_order": "none"}, "notes_on_the_results": {"notes": ["At Sn and Si, a coarser mesh of k-points may change the gradient by up to a quarter, or by 0.04 × 10²¹ V/m² where it is small.", "Where the asymmetry is near 1, Vzz's sign and axis say little."]}, "run_times": {"this_property": ["r²SCAN single point with electric field gradients, 2 runs (18 atoms): 15 s (256 k-points) and 22 s (560 k-points) on 16 vCPUs (AMD EPYC)."]}}